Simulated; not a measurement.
{"material": "amorphous Al₀.₆Ti₀.₄O₁.₇ on Si", "family": "amorphous insulators on silicon, germanium and other cubic channels", "design": {"channel": "Si", "host": "Al", "guest": "Ti", "share": 0.4, "nitrogen": 0}, "what": "one cell of amorphous Al₀.₆Ti₀.₄O₁.₇", "formula": "Al26Ti17O73", "method": "Quenched from the melt with the learned potential PET-MAD, which also gave the vibrations, and relaxed with its cell in r²SCAN (our DFT code). The gap with vibrations is from one snapshot, so its difference from the gap at rest is noisy. A gap is at Γ. It passes over one filled level for every 20 anions, and up to as many empty ones that are spread over fewer than ten atoms. The optical permittivity is from r²SCAN in VASP.", "check_against_measurements": {"summary": "This method failed its check, against internal photoemission from one group on 12 channels and photoemission from seven groups on silicon. Between channels, a change in the insulator's conduction edge over the channel's valence edge was 0.68 eV off (root mean square), where 0.5 was allowed and predicting no change gives 0.70. A change of insulator was 0.69 eV off for electrons, against 0.64, and 0.87 for holes, against 0.92. Without silica, both were about twice as far off as predicting no change. Against internal photoemission, the conduction edges of insulators other than silica lay 0.5 eV too low on silicon, on average, and 0.5 eV too high on germanium. Barriers for holes were 0.7 eV too high on average, and Al₂O₃'s and HfO₂'s on silicon 0.9 to 2.3 eV too high. Nine of the alloy channels weren't compared, SiGe among them. The channel's gap, which the barrier for electrons subtracts, is unchecked, as are the density, the permittivity and the bonds.", "properties": {}}, "caveats": ["By our own rule, a cell is partly crystallised if its cations' strongest Bragg peak is over half a perfect crystal's. Glassy ones have 0.15 to 0.4 of it, and some lie between.", "The hybrid's gaps of these glasses can miss those of real films by about 2 eV either way. Silica's is 9.9 eV against a measured 8.9 (Afanas'ev and Stesmans, 2000)."], "quench_ps": 13.8, "partly_crystallised": false, "density_g_cm3": 3.142, "optical_permittivity_zz": 3.44, "gap_ev": {"r2scan": 3.526, "hse06": 4.796, "dielectric_dependent_pbe0": 5.985, "dielectric_dependent_pbe0_with_vibrations": 5.663}, "cations": {"Al": {"anions_around": 4.538, "median_bond_angstrom": 1.796}, "Ti": {"anions_around": 5.294, "median_bond_angstrom": 1.921}}, "largest_force_left_ev_angstrom": 0.032, "structure_from_learned_potential": {"lattice_angstrom": [[11.243, 0.0, 0.0], [0.0, 11.243, 0.0], [0.0, 0.0, 11.243]], "sites_fractional": [["O", 0.5299, 0.5895, 0.5142], ["O", 0.8996, 0.2922, 0.6001], ["O", 0.1677, 0.2805, 0.9002], ["O", 0.3493, 0.5523, 0.913], ["Al", 0.0374, 0.5983, 0.1132], ["O", 0.8334, 0.0635, 0.2294], ["O", 0.7883, 0.8405, 0.274], ["Al", 0.3015, 0.9886, 0.817], ["Ti", 0.5839, 0.0316, 0.522], ["Al", 0.366, 0.0905, 0.6078], ["O", 0.2984, 0.5703, 0.2257], ["Al", 0.7143, 0.918, 0.9069], ["Al", 0.0085, 0.5703, 0.8775], ["O", 0.3943, 0.7522, 0.6434], ["Al", 0.7813, 0.9084, 0.6385], ["O", 0.8094, 0.9294, 0.4754], ["Al", 0.7849, 0.6783, 0.7328], ["Ti", 0.1445, 0.3362, 0.0415], ["Al", 0.3888, 0.46, 0.7953], ["Al", 0.4999, 0.8494, 0.717], ["O", 0.8697, 0.3587, 0.3561], ["O", 0.3671, 0.3204, 0.7202], ["O", 0.7151, 0.3742, 0.2114], ["O", 0.7398, 0.569, 0.1273], ["Al", 0.2873, 0.7488, 0.1985], ["Ti", 0.8206, 0.4977, 0.2799], ["O", 0.3181, 0.5585, 0.6942], ["O", 0.7307, 0.5986, 0.8774], ["O", 0.1096, 0.4292, 0.3708], ["O", 0.0199, 0.299, 0.1568], ["O", 0.6084, 0.894, 0.6066], ["Al", 0.6992, 0.4507, 0.8044], ["O", 0.4141, 0.1799, 0.0986], ["Ti", 0.3793, 0.6204, 0.5483], ["Ti", 0.0496, 0.8067, 0.7715], ["O", 0.2366, 0.6314, 0.4501], ["Ti", 0.6783, 0.2878, 0.3502], ["Ti", 0.4174, 0.3108, 0.1806], ["O", 0.9481, 0.1151, 0.0161], ["O", 0.5922, 0.9784, 0.3579], ["O", 0.6965, 0.2931, 0.7377], ["O", 0.742, 0.0718, 0.6378], ["O", 0.2923, 0.3918, 0.0819], ["O", 0.0512, 0.9036, 0.9261], ["O", 0.0829, 0.176, 0.3365], ["Al", 0.3089, 0.0391, 0.1192], ["Ti", 0.9475, 0.0345, 0.8709], ["O", 0.9339, 0.6863, 0.7847], ["O", 0.5311, 0.2747, 0.2998], ["O", 0.9505, 0.4477, 0.8008], ["O", 0.2489, 0.8921, 0.1155], ["O", 0.2838, 0.1942, 0.5106], ["Ti", 0.0817, 0.6612, 0.5102], ["Al", 0.7507, 0.0011, 0.3461], ["O", 0.6461, 0.1481, 0.0557], ["O", 0.7317, 0.5379, 0.6693], ["Ti", 0.0225, 0.118, 0.1592], ["O", 0.5013, 0.4505, 0.1063], ["O", 0.7783, 0.0588, 0.8699], ["O", 0.7149, 0.1476, 0.4316], ["O", 0.934, 0.6505, 0.0078], ["Al", 0.8566, 0.924, 0.1586], ["Al", 0.5008, 0.0833, 0.9982], ["O", 0.8109, 0.8633, 0.0199], ["Al", 0.6557, 0.4405, 0.0841], ["O", 0.4232, 0.0012, 0.4879], ["O", 0.1359, 0.3308, 0.6564], ["O", 0.3393, 0.4421, 0.4961], ["O", 0.5381, 0.1886, 0.8705], ["O", 0.5143, 0.1716, 0.6101], ["O", 0.9587, 0.5487, 0.2345], ["O", 0.1318, 0.7163, 0.1391], ["O", 0.2973, 0.3135, 0.2963], ["O", 0.0119, 0.9396, 0.1644], ["Al", 0.1061, 0.8597, 0.07], ["Al", 0.2783, 0.3322, 0.5883], ["Al", 0.5261, 0.2723, 0.7356], ["Ti", 0.7668, 0.681, 0.0121], ["O", 0.4672, 0.9586, 0.1358], ["O", 0.7586, 0.5949, 0.403], ["Al", 0.9935, 0.4061, 0.6586], ["Ti", 0.301, 0.6974, 0.803], ["O", 0.3192, 0.0616, 0.2839], ["Al", 0.6726, 0.5282, 0.5242], ["O", 0.0847, 0.4887, 0.0105], ["Al", 0.1426, 0.2138, 0.7638], ["O", 0.1404, 0.6607, 0.8467], ["O", 0.5405, 0.4328, 0.7875], ["O", 0.3683, 0.8097, 0.3156], ["Al", 0.4316, 0.9507, 0.3244], ["Ti", 0.6964, 0.2023, 0.9233], ["O", 0.423, 0.984, 0.7199], ["Al", 0.3668, 0.5413, 0.0727], ["O", 0.8011, 0.7484, 0.589], ["O", 0.2443, 0.1029, 0.7221], ["O", 0.3869, 0.7027, 0.0799], ["O", 0.7137, 0.8198, 0.7843], ["O", 0.1717, 0.1303, 0.1069], ["O", 0.618, 0.7515, 0.0407], ["O", 0.2277, 0.8517, 0.7977], ["Ti", 0.2558, 0.477, 0.3552], ["O", 0.5685, 0.9546, 0.9308], ["O", 0.6724, 0.3702, 0.4926], ["O", 0.3484, 0.0309, 0.9564], ["Al", 0.0159, 0.318, 0.315], ["Ti", 0.7602, 0.227, 0.5958], ["Al", 0.2408, 0.1737, 0.3589], ["O", 0.7103, 0.3734, 0.9527], ["O", 0.0151, 0.5354, 0.5737], ["O", 0.0074, 0.142, 0.7791], ["Ti", 0.4831, 0.8287, 0.0249], ["O", 0.9251, 0.9167, 0.7327], ["O", 0.9797, 0.7344, 0.4044], ["O", 0.4431, 0.7789, 0.8563], ["O", 0.1023, 0.7725, 0.6203], ["Ti", 0.8279, 0.7661, 0.4222]]}, "structure_after_r2scan": {"lattice_angstrom": [[11.344, -0.017, -0.124], [-0.017, 11.092, -0.084], [-0.124, -0.084, 11.27]], "sites_fractional": [["O", 0.5289, 0.5914, 0.5142], ["O", 0.8976, 0.2905, 0.5996], ["O", 0.1736, 0.281, 0.8951], ["O", 0.3481, 0.5508, 0.9126], ["Al", 0.0369, 0.5946, 0.116], ["O", 0.8217, 0.0638, 0.2309], ["O", 0.7901, 0.8374, 0.2755], ["Al", 0.3033, 0.9894, 0.8154], ["Ti", 0.5822, 0.0279, 0.5223], ["Al", 0.366, 0.0895, 0.6064], ["O", 0.2957, 0.5668, 0.2224], ["Al", 0.7149, 0.922, 0.9102], ["Al", 0.0105, 0.5697, 0.8793], ["O", 0.3906, 0.7538, 0.6438], ["Al", 0.7794, 0.9089, 0.6405], ["O", 0.8045, 0.9297, 0.4779], ["Al", 0.7854, 0.681, 0.7355], ["Ti", 0.1483, 0.3325, 0.0382], ["Al", 0.3864, 0.4598, 0.7939], ["Al", 0.4987, 0.8487, 0.717], ["O", 0.8718, 0.3547, 0.3541], ["O", 0.366, 0.3191, 0.717], ["O", 0.7142, 0.3734, 0.212], ["O", 0.743, 0.5695, 0.1304], ["Al", 0.2851, 0.7496, 0.1962], ["Ti", 0.8225, 0.496, 0.2805], ["O", 0.3155, 0.5592, 0.6935], ["O", 0.7327, 0.6027, 0.8774], ["O", 0.1124, 0.425, 0.3753], ["O", 0.0241, 0.3, 0.1551], ["O", 0.605, 0.89, 0.6074], ["Al", 0.6932, 0.4563, 0.804], ["O", 0.4213, 0.1762, 0.1007], ["Ti", 0.379, 0.6207, 0.5478], ["Ti", 0.0498, 0.806, 0.7728], ["O", 0.235, 0.6314, 0.4504], ["Ti", 0.6799, 0.2861, 0.3502], ["Ti", 0.4186, 0.3116, 0.1823], ["O", 0.9546, 0.119, 0.0149], ["O", 0.5895, 0.9718, 0.36], ["O", 0.6944, 0.2972, 0.7376], ["O", 0.737, 0.0721, 0.6402], ["O", 0.296, 0.3876, 0.0778], ["O", 0.0482, 0.9028, 0.927], ["O", 0.0868, 0.1741, 0.3302], ["Al", 0.3156, 0.0369, 0.1184], ["Ti", 0.9481, 0.0363, 0.8694], ["O", 0.9346, 0.686, 0.787], ["O", 0.5315, 0.2781, 0.3019], ["O", 0.9576, 0.4445, 0.8001], ["O", 0.2445, 0.8938, 0.1131], ["O", 0.283, 0.1923, 0.5083], ["Ti", 0.0812, 0.6603, 0.5096], ["Al", 0.746, 0.9978, 0.3469], ["O", 0.6455, 0.1597, 0.0513], ["O", 0.7283, 0.5404, 0.6702], ["Ti", 0.0348, 0.1199, 0.1554], ["O", 0.5016, 0.4514, 0.1085], ["O", 0.7798, 0.0625, 0.8731], ["O", 0.7115, 0.1456, 0.4333], ["O", 0.9347, 0.6488, 0.01], ["Al", 0.856, 0.9258, 0.1634], ["Al", 0.5016, 0.0939, 0.9871], ["O", 0.8098, 0.8639, 0.0234], ["Al", 0.6542, 0.4421, 0.0867], ["O", 0.4227, 0.9975, 0.488], ["O", 0.1354, 0.3294, 0.6517], ["O", 0.3398, 0.4411, 0.4955], ["O", 0.5385, 0.1922, 0.8646], ["O", 0.5132, 0.1718, 0.6076], ["O", 0.9613, 0.5433, 0.2361], ["O", 0.1292, 0.7165, 0.1425], ["O", 0.2978, 0.3132, 0.2932], ["O", 0.0106, 0.9422, 0.1656], ["Al", 0.102, 0.8586, 0.0709], ["Al", 0.2762, 0.3325, 0.5856], ["Al", 0.5255, 0.2755, 0.7311], ["Ti", 0.7687, 0.6825, 0.0161], ["O", 0.4631, 0.9451, 0.1461], ["O", 0.758, 0.5931, 0.4041], ["Al", 0.9944, 0.4056, 0.6571], ["Ti", 0.3001, 0.6975, 0.8051], ["O", 0.3224, 0.0609, 0.2826], ["Al", 0.6714, 0.5308, 0.5234], ["O", 0.0877, 0.4876, 0.0118], ["Al", 0.1432, 0.2128, 0.759], ["O", 0.1407, 0.6608, 0.8478], ["O", 0.5371, 0.4374, 0.7846], ["O", 0.3613, 0.805, 0.32], ["Al", 0.4303, 0.9449, 0.3235], ["Ti", 0.6982, 0.2093, 0.9204], ["O", 0.4242, 0.9858, 0.7219], ["Al", 0.3661, 0.5399, 0.072], ["O", 0.8007, 0.7483, 0.5912], ["O", 0.2441, 0.1007, 0.7186], ["O", 0.3844, 0.7031, 0.0799], ["O", 0.7148, 0.8244, 0.7854], ["O", 0.1805, 0.1356, 0.102], ["O", 0.6183, 0.7463, 0.0418], ["O", 0.2273, 0.8526, 0.8005], ["Ti", 0.2549, 0.4787, 0.3549], ["O", 0.5717, 0.9572, 0.9408], ["O", 0.6742, 0.371, 0.4924], ["O", 0.3539, 0.0294, 0.956], ["Al", 0.0164, 0.3176, 0.3126], ["Ti", 0.7577, 0.2285, 0.5965], ["Al", 0.2437, 0.1732, 0.3558], ["O", 0.7076, 0.3807, 0.9524], ["O", 0.0128, 0.5347, 0.5716], ["O", 0.0092, 0.1426, 0.7784], ["Ti", 0.4855, 0.8274, 0.0274], ["O", 0.9244, 0.9173, 0.733], ["O", 0.9776, 0.7347, 0.4061], ["O", 0.4447, 0.7791, 0.8559], ["O", 0.102, 0.7722, 0.6218], ["Ti", 0.827, 0.7643, 0.4248]]}, "run_times": ["r²SCAN and HSE06 on the channel's crystal in our DFT code (8 atoms): 26 s on 16 vCPUs (Intel Xeon).", "melt, quench and vibrations of the glass with PET-MAD, 6 runs (116 atoms): 2,642 to 3,675 s each on 4 vCPUs (AMD EPYC).", "r²SCAN relaxation of the glass in our DFT code, 6 runs (116 atoms): 158 to 396 s each on 16 vCPUs (AMD EPYC, Intel Xeon).", "levels of the glass in our DFT code, once with HSE06 and twice with dielectric-dependent PBE0, 6 runs (116 atoms): 231 to 496 s each on 16 vCPUs (AMD EPYC, Intel Xeon).", "melt and quench of the insulator on the channel with PET-MAD, 10 runs (231 atoms): 546 to 1,390 s each on 16 vCPUs (AMD EPYC, Intel Xeon).", "r²SCAN relaxation of the stack in our DFT code, 10 runs (231 atoms): 134 to 501 s each on 16 vCPUs (AMD EPYC, Intel Xeon)."]}